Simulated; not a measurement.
{"formula": "NiCO3", "space_group": "Pna2_1", "property": "magnetic ordering temperature, exchange couplings and magnons", "method": {"name": "r²SCAN+U (U = 2.4 eV on Ni) fit to collinear orders' energies, with a classical Monte Carlo", "program": "The DFT code and UppASD 6.0.2", "known_error": "On oxides and fluorides with a U it was mostly too low, and came within a quarter of the measured ordering temperature for 7 of 9 in our first test but only 1 of 11 in a second, where it gave 0.1 to 2 times the measured one, and it was far too high for a ferromagnetic iodide."}, "notes": ["These values belong to the calculated collinear order, which may well not be the real one, and another order would have others.", "The couplings are from the energies of collinear orders, with the relaxed crystal held. 15 runs were made, in cells of up to 40 atoms. The k-meshes have 24 to 54 points.", "The model leaves out anisotropy, which can hold a collinear order against a small gain.", "The Curie–Weiss temperature is much rougher than an ordering temperature, and can have the wrong sign where couplings compete.", "A coupling's neighbours are the number of such pairs that an atom of its first site has, on average.", "With the same couplings, quantum spins S would have mean-field and Curie–Weiss temperatures (S + 1)/S times as large as these classical ones.", "With a U the couplings and magnons may still be too strong. Classical spins order too low, which can hide that in the temperature.", "The remaining notes are on the crystal's structure and ground state.", "In our tests on oxides of divalent Mn or Ni, the gap in r²SCAN with a U was mostly too narrow, by up to 1.8 eV.", "r²SCAN+U can choose the wrong magnetic order, or give one to a crystal that really has none."], "caution": "Some of these results are doubtful; see the notes after them.", "structure": {"cell": {"a": 6.095, "b": 4.194, "c": 7.822}, "sites": [["Ni", "4a", 0.0494, 0.1728, 0], ["C", "4a", 0.1916, 0.5959, 0.1892], ["O", "4a", 0.0758, 0.6943, 0.0627], ["O", "4a", 0.2047, 0.7458, 0.3312], ["O", "4a", 0.2105, 0.8237, 0.6718]], "relaxed_in": "r²SCAN+U (U = 2.4 eV on Ni)", "starting_structure": "a calculated one from the Alexandria database"}, "values": {"neel_temperature_K": null, "mean_field_temperature_K": null, "curie_weiss_temperature_K": -29, "model_keeps_the_order": false, "magnon_bandwidth_meV": null, "mean_spins_with_what_they_induce_μB": {"Ni": 2.0}, "chief_couplings": [{"pair": "Ni–Ni", "distance_Å": 3.12, "neighbours": 2, "spins": "parallel", "J_meV": 1.93}, {"pair": "Ni–Ni", "distance_Å": 4.19, "neighbours": 2, "spins": "opposed", "J_meV": -4.02}, {"pair": "Ni–Ni", "distance_Å": 4.21, "neighbours": 2, "spins": "half opposed", "J_meV": 0.11}, {"pair": "Ni–Ni", "distance_Å": 4.68, "neighbours": 2, "spins": "opposed", "J_meV": -0.2}, {"pair": "Ni–Ni", "distance_Å": 4.82, "neighbours": 2, "spins": "half opposed", "J_meV": -1.1}, {"pair": "Ni–Ni", "distance_Å": 5.07, "neighbours": 2, "spins": "half opposed", "J_meV": -0.6}, {"pair": "Ni–Ni", "distance_Å": 5.07, "neighbours": 2, "spins": "half opposed", "J_meV": 0.16}]}, "ground_state": {"method": "r²SCAN+U", "program": "dft", "energy_above_hull_meV_per_atom": 125, "magnetic_order": "antiferromagnetic"}, "notes_on_the_results": {"notes": ["They are fitted to E = −Σ J e·e over pairs of unit vectors, so a positive J favours parallel spins. There are 7 couplings, out to 5.1 Å, which take in those of longer bonds. The fit misses the energies by 0.02 meV per spin, where those energies span 12 meV per spin.", "All of one atom's couplings add up to: Ni +12.3 meV. In such a sum each counts as positive where it favours this order. In the model, parallel spins lie 9.9 meV per spin above this order, with the structure held.", "Cooled in UppASD, the model ends in a spiral or canted state, 0.39 meV per spin below this order. That gain is 5.9% of the cooled state's energy. In that state the Ni–Ni pairs at 4.82 Å that are parallel in this order have a mean cosine of −0.57, and the Ni–Ni pairs at 5.07 Å that are parallel in this order have a mean cosine of −0.09.", "In a classical Monte Carlo (UppASD) the cooled state orders at 26 K, against 50 K in mean field. Since that state isn't the collinear order that was calculated, neither of its temperatures is given as a value.", "The remaining notes are on the crystal's structure and ground state.", "The crystal lies 125 meV per atom above another structure of this formula, a measured one (COD 9007712) in space group R-3c."]}, "run_times": {"this_property": ["r²SCAN+U single point, 9 runs (40 atoms, spin-polarised): from 7 s (3×3×3 k-mesh) to 24 s (24 k-points) on 16 vCPUs, summing to 2.2 min.", "r²SCAN+U single point, 6 runs (spin-polarised): from 36 s (20 atoms, 54 k-points) to 61 s (40 atoms, 24 k-points) on 4 vCPUs (Intel Xeon), summing to 4.7 min.", "UppASD, classical Heisenberg Monte Carlo temperature scan with the model's ground state (8 spins and 56 couplings per cell, supercells of some thousands of spins): 31 s on 16 vCPUs (Intel Xeon).", "Together these used 62 vCPU-minutes."]}}